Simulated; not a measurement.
{"formula": "CeCuS2", "space_group": "P2_1/c", "property": "band gap", "method": {"name": "HSE06, without phonons or spin–orbit coupling", "program": "dft", "known_error": "We have no test on such magnets, and in our tests on 44 magnetic insulators of 3d metals HSE06 missed the measured gap by 0.7 eV on average."}, "notes": ["The remaining notes are on the crystal's structure and ground state.", "A real form can lie above another if it is made at high pressure or temperature. DFT can also misrank two forms, as r²SCAN puts rutile above anatase, and hcp Co above bcc.", "r²SCAN leaves the 4f electron of trivalent Ce at the Fermi level, which can make an insulator a metal. A partly filled 4f shell has several states in r²SCAN, and a calculation can end in one that is up to 0.1 eV per atom above the lowest.", "r²SCAN can choose the wrong magnetic order, or give one to a crystal that really has none."], "caution": "The crystal's structure or ground state is in some doubt; see the notes after the results.", "structure": {"cell": {"a": 6.567, "b": 7.232, "c": 6.875, "beta": 98.09}, "sites": [["Ce", "4e", 0.1907, 0.0533, 0.3038], ["Cu", "4e", 0.4241, 0.66, 0.4493], ["S", "4e", 0.0897, 0.7257, 0.4981], ["S", "4e", 0.4151, 0.1171, 0.7229]], "relaxed_in": "r²SCAN", "starting_structure": "a measured one from the Crystallography Open Database"}, "values": {"band_gap_eV": 2.09, "gap_type": "direct", "valence_top_at": "Γ", "conduction_bottom_at": "Γ", "least_direct_gap_eV": 2.09}, "ground_state": {"method": "r²SCAN", "program": "dft", "energy_above_hull_meV_per_atom": 8, "band_gap_eV": 0.61, "magnetic_order": "ferromagnetic", "kind_of_order_is_decided_in_this_method": false}, "notes_on_the_results": {"notes": ["Both edges belong to the majority spin.", "The remaining notes are on the crystal's structure and ground state.", "The crystal lies 8 meV per atom above another structure of this formula, one from Alexandria in space group Pnma.", "The magnetic order is undecided, since the lowest states are too close to rank with confidence.", "The gap depends on the order: in r²SCAN and on the same k-points, another state, with opposed spins and no net moment, has a gap that is 0.11 eV wider."]}, "run_times": {"this_property": ["HSE06 single point with band energies (16 atoms, 24 k-points, bands at 7 k-points, spin-polarised): 24 min on 16 vCPUs (AMD EPYC)."]}}